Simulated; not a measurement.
{"film": "amorphous In–Ga–Zn oxide (In:Ga:Zn = 3:1:2)", "defect": "an oxygen vacancy", "method": "Plane-wave PAW DFT in VASP 6.6.1, with the potentials In_d, Ga_d_GW, Zn, O and H, at 450 eV, in a periodic amorphous cell of about 72 metal atoms, made self-consistent at the one k-point (¼, ¼, ¼). Each run begins with a rough one in PBEsol, which in a charged cell gives a BRMIX warning, as it starts from neutral atoms. Every run is a single point at a structure that r²SCAN relaxed in our DFT code, in a cell that a learned potential had quenched. A defect's structure is a minimum from a search about one site. It needn't be the lowest there, nor its charge the stable one. The cell has one defect for about 100 O, and a uniform background cancels any charge. Its O are matched to the perfect film's by the least movement, which also names any vacant site, and a distance from the defect is from the nearest of that site and its H. The O K edge is the absorption of X-rays by one O's 1s electron, in the dipole approximation, as the mean of three polarisations. The cell is made self-consistent, without spin, with a whole 1s electron or half of one taken from that O and from the cell, in the meta-GGA r²SCAN or LAK. With that density held, the empty levels are found at four special k-points. A line's energy is its level, plus the cost in total energy of the whole hole in the same functional, plus one constant for each method, which puts crystalline ZnO's highest peak at 537.6 eV, the median of seven published spectra, which span 1.1 eV. Lines are Gaussians, 1 eV wide at half height, and there are no vibrations or excitations of a second electron. Everything is for 528 to 548 eV. The edge is where the cross-section first reaches 0.25 Mb, the mean energy is weighted by it, and a peak is a maximum that stands out by 3% of the highest. An initial-state shift is the depth of r²SCAN's 1s level with no hole, less the mean in the perfect cell. For that, the levels of the half of the atoms that lie furthest from the defect are aligned with the perfect cell's. The O is the hydroxyl's, or at a vacancy the one within 4 Å whose level the vacancy changes most, up or down. It's compared with the O at the same site of the perfect film. A film's spectrum would be the mean over all its O. In, Ga and Zn count as bonded to O within 2.65, 2.35 and 2.5 Å, and to H within 2.45, 2.2 and 2.25, and H to O within 1.3.", "film's_making": "The film is modelled by 7 cubic, periodic and stoichiometric cells of 168 atoms, with no surface and no hydrogen of their own. A learned potential cooled each from a melt, at 10 K/ps from 1,900 to 700 K, at no pressure. 1 more of this film's cells was dropped for beginning to crystallise. r²SCAN relaxed the cells to zero pressure, though a cube keeps a shear stress of about 1 GPa, and aged them: it put a vacancy (neutral, and +2) or a proton at each O, or a hydride beside each metal atom, relaxed, undid that and relaxed again, and kept any form that was over 0.04 eV lower with no O–O or metal–metal bond. A wider search can still find lower ones. A sputtered or ALD film isn't made so, and its structure may differ.", "known_errors": "At three sites in r²SCAN with a whole hole, a 3×3×3 mesh in place of the four k-points changed the cross-section by 1% on average, and moved the edge and peaks by at most 0.1 eV, though a faint peak can come or go. No larger cell was tried, and no second code has repeated a spectrum.", "lab_check": "Six measured peaks of crystalline β-Ga₂O₃, In₂O₃ and Mg(OH)₂ were compared with our nearest ones. On the scale that we had fixed beforehand, from the highest peaks of ZnO and MgO, r²SCAN's with a whole hole were 1.0 eV off on average, or 30% of the peaks' spacing, which misses our bar of 15%. That matched different peaks of MgO, so after seeing the spectra we set the scale here on ZnO alone. On it the miss is 0.5 eV (15%) with a whole hole in either functional, which is no fresh test. Half a hole does as well on the oxides, but gives no separate first peak in the hydroxide. The heights weren't checked, and we found no measured spectrum of a film like these or of a defect.", "series": "O K edges: oxygen vacancies in amorphous In–Ga–Zn oxide (In:Ga:Zn = 3:1:2)", "cell": {"name": "cell 1, site 120", "atoms_with_no_defect": "In36 Ga12 Zn24 O96", "side_Å": 12.97, "film's_density_g/cm³": 6.19}, "charge": "0", "metals_about_the_vacant_site_in_the_perfect_film": "In2Zn2", "atoms_within_4_Å_of_the_defect_or_described_below,_by_their_numbers_in_this_cell,_xyz_in_Å": "the vacant site: 0.00 0.00 0.00; Zn 64: -1.44 0.26 -0.86; In 34: 1.38 0.63 -1.29; Zn 51: -0.74 -1.83 1.14; O 107: -1.55 -1.70 -0.78; In 25: -0.54 2.20 1.11; O 116: -2.31 1.13 0.63; O 158: 1.14 2.62 -0.08; O 86: 0.11 1.07 2.69; O 144: 0.56 -0.93 -2.72; O 123: 0.71 -1.46 2.51; O 103: 2.80 0.64 1.39; In 28: 0.05 -2.84 -1.51; Ga 40: 1.71 0.13 2.77; O 163: -1.91 1.46 -2.45; O 142: 3.29 -0.24 -1.11; Zn 67: -0.78 0.26 -3.44; O 140: -2.21 -1.49 2.33; O 138: -0.17 -3.63 0.51; Zn 48: 2.84 2.55 0.95", "about_this_form": ["In r²SCAN this form's highest filled level lies over the conduction edge or within 0.3 eV of it, so in a larger cell the band may take its electrons."], "O": "atom 107", "is": "the most changed O within 4 Å", "neighbours_(and_how_many_O_each_metal_has)": "Zn at 1.97 Å (3 O), Zn at 2.00 Å (4 O), Zn at 2.09 Å (4 O), In at 2.10 Å (5 O)", "from_the_defect_Å": 2.43, "in_the_perfect_film": "Zn at 1.89 Å (4 O), Zn at 1.92 Å (4 O), In at 2.04 Å (5 O)", "moved_from_there_Å": 0.72, "initial-state_shift_in_r²SCAN_eV": 0.56, "of_which_the_change_from_the_perfect_film_eV": 0.7, "absorption_in_the_perfect_film": {"cross-section_in_Mb_at_every_0.5_eV_from_528_eV": {"r²SCAN, whole hole": "0.00 0.00 0.00 0.00 0.01 0.06 0.15 0.32 0.55 0.68 0.73 0.75 0.74 0.74 0.74 0.69 0.65 0.64 0.68 0.70 0.64 0.59 0.59 0.57 0.50 0.42 0.39 0.38 0.36 0.39 0.43 0.44 0.47 0.48 0.45 0.46 0.48 0.46 0.46 0.48 0.47", "r²SCAN, half a hole": "0.00 0.00 0.00 0.01 0.04 0.11 0.22 0.39 0.56 0.67 0.72 0.75 0.77 0.82 0.85 0.79 0.76 0.80 0.86 0.83 0.73 0.70 0.69 0.67 0.61 0.56 0.50 0.42 0.42 0.46 0.48 0.51 0.56 0.55 0.56 0.55 0.51 0.50 0.54 0.55 0.53", "LAK, whole hole": "0.00 0.00 0.00 0.00 0.02 0.07 0.17 0.34 0.56 0.68 0.73 0.74 0.73 0.74 0.73 0.68 0.63 0.61 0.65 0.66 0.61 0.56 0.56 0.54 0.47 0.40 0.38 0.36 0.33 0.36 0.41 0.43 0.46 0.47 0.45 0.46 0.47 0.45 0.45 0.47 0.46"}, "peaks_in_eV_(and_Mb)": {"r²SCAN, whole hole": "534.7 (0.75), 537.3 (0.70), 544.3 (0.48), 545.9 (0.48)", "r²SCAN, half a hole": "534.9 (0.85), 537.1 (0.87), 544.0 (0.56)", "LAK, whole hole": "534.7 (0.74), 537.3 (0.67), 544.3 (0.48), 545.9 (0.48)"}, "edge_eV": {"r²SCAN, whole hole": 531.32, "r²SCAN, half a hole": 531.11, "LAK, whole hole": 531.27}, "mean_energy_eV": {"r²SCAN, whole hole": 538.81, "r²SCAN, half a hole": 538.9, "LAK, whole hole": 538.77}}, "absorption_with_the_defect": {"cross-section_in_Mb_at_every_0.5_eV_from_528_eV": {"r²SCAN, whole hole": "0.00 0.00 0.00 0.00 0.00 0.03 0.12 0.27 0.52 0.73 0.79 0.87 0.94 0.83 0.73 0.71 0.71 0.68 0.63 0.58 0.59 0.60 0.54 0.48 0.48 0.52 0.54 0.56 0.56 0.52 0.49 0.45 0.45 0.48 0.47 0.43 0.38 0.34 0.31 0.31 0.32", "r²SCAN, half a hole": "0.00 0.00 0.00 0.00 0.03 0.10 0.19 0.38 0.63 0.73 0.78 0.94 0.97 0.90 0.85 0.87 0.87 0.82 0.76 0.73 0.73 0.68 0.59 0.57 0.61 0.61 0.64 0.69 0.67 0.63 0.58 0.54 0.58 0.59 0.55 0.49 0.43 0.38 0.36 0.36 0.36", "LAK, whole hole": "0.00 0.00 0.00 0.00 0.01 0.05 0.15 0.32 0.56 0.72 0.77 0.86 0.89 0.79 0.72 0.70 0.68 0.65 0.60 0.56 0.56 0.56 0.50 0.45 0.45 0.50 0.53 0.54 0.53 0.49 0.45 0.43 0.45 0.48 0.47 0.42 0.37 0.33 0.31 0.31 0.32"}, "peaks_in_eV_(and_Mb)": {"r²SCAN, whole hole": "533.9 (0.94), 541.7 (0.56), 544.7 (0.48)", "r²SCAN, half a hole": "533.8 (0.98), 541.6 (0.69), 544.4 (0.59)", "LAK, whole hole": "533.8 (0.90), 541.6 (0.54), 544.6 (0.48)"}, "edge_eV": {"r²SCAN, whole hole": 531.44, "r²SCAN, half a hole": 531.2, "LAK, whole hole": 531.33}, "mean_energy_eV": {"r²SCAN, whole hole": 538.58, "r²SCAN, half a hole": 538.62, "LAK, whole hole": 538.52}}, "change_from_the_perfect_film_eV": {"edge": {"r²SCAN, whole hole": 0.12, "r²SCAN, half a hole": 0.1, "LAK, whole hole": 0.06}, "mean energy": {"r²SCAN, whole hole": -0.24, "r²SCAN, half a hole": -0.27, "LAK, whole hole": -0.24}}, "run_times": ["r²SCAN ground state, with core levels and field gradients, in VASP, 2 runs (167 to 168 atoms): 529 s each on 16 vCPUs (AMD EPYC, Intel Xeon).", "r²SCAN single point with a core hole, and its absorption at that density, in VASP, 2 runs (167 to 168 atoms): 2,213 to 2,490 s each on 16 vCPUs (AMD EPYC).", "r²SCAN single point with half a core hole, and its absorption at that density, in VASP, 2 runs (167 to 168 atoms): 2,316 to 2,506 s each on 16 vCPUs (AMD EPYC, Intel Xeon).", "LAK single point with a core hole, and its absorption at that density, in VASP, 2 runs (167 to 168 atoms): 2,525 to 4,206 s each on 16 vCPUs (AMD EPYC, Intel Xeon).", "LAK ground state, with core levels and field gradients, in VASP, 2 runs (167 to 168 atoms): 568 to 781 s each on 16 vCPUs (AMD EPYC, Intel Xeon)."]}